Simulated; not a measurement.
{"formula": "TlPu(CO3)2", "space_group": "C2/c", "property": "electric field gradients and quadrupole couplings", "method": {"name": "r²SCAN+U (U = 1 eV on Pu)", "program": "dft", "known_error": "In our tests on 74 crystals, none a known magnet or with a U, 83 quadrupole couplings lay typically 10% from the measured ones, but small ones can be far off, and in four salts with nearly degenerate d orbitals Fe's Mössbauer splittings were mostly 1.6 to 3 times too large."}, "notes": ["The gradients are for atoms at rest. Vzz is the tensor's principal value of largest size. A coupling is the size of eQVzz/h, for the isotope's tabulated quadrupole moment Q (Stone, IAEA, INDC(NDS)-0833, 2021). A site's number counts its element's sites in the structure's order.", "Spin–orbit coupling is left out, which can move the gradients at and beside Tl and Pu. In our tests it moved some heavy elements' by next to nothing, and Bi's in Bi₂Se₃ by over half.", "We haven't compared a gradient at Tl with measurement, so the known error doesn't cover it.", "The gradients are those of the magnetic state, whose order, uneven filling of the orbitals or slight distortion can give a site a gradient or an asymmetry that the structure's symmetry forbids. Where it makes a site's atoms differ, the largest is given. An NQR line leaves out the hyperfine field of that order, which would split it.", "The remaining notes are on the crystal's structure and ground state.", "With spin–orbit coupling a gap in r²SCAN+U is usually too narrow, so it needn't be nearer the real one than the gap without.", "r²SCAN+U can choose the wrong magnetic order, or give one to a crystal that really has none."], "caution": "Some of these results are doubtful; see the notes after them.", "values": {"sites": {"Tl": {"Vzz_1e21_V_per_m2": -3.57, "asymmetry": 0.76}, "Pu": {"Vzz_1e21_V_per_m2": null}, "C": {"Vzz_1e21_V_per_m2": 2.82, "asymmetry": 0.19}, "O1": {"Vzz_1e21_V_per_m2": 12.0, "asymmetry": 0.67, "Vzz_axis": "towards a neighbouring C", "isotope": "17O", "quadrupole_coupling_size_MHz": 7.45, "highest_NQR_line_MHz": 2.08}, "O2": {"Vzz_1e21_V_per_m2": -11.9, "asymmetry": 0.97, "Vzz_axis": "at 90° to its shortest bond (to C)", "isotope": "17O", "quadrupole_coupling_size_MHz": 7.39, "highest_NQR_line_MHz": 1.97}, "O3": {"Vzz_1e21_V_per_m2": 10.8, "asymmetry": 0.9, "Vzz_axis": "towards a neighbouring C", "isotope": "17O", "quadrupole_coupling_size_MHz": 6.7, "highest_NQR_line_MHz": 1.8}}}, "structure": {"cell": {"a": 8.981, "b": 9.703, "c": 7.133, "beta": 111.44}, "sites": [["Tl", "4e", 0, 0.1133, 0.25], ["Pu", "4e", 0, 0.6086, 0.25], ["C", "8f", 0.2268, 0.3828, 0.2564], ["O", "8f", 0.0868, 0.3818, 0.1117], ["O", "8f", 0.1731, 0.2133, 0.7248], ["O", "8f", 0.243, 0.0158, 0.6194]], "relaxed_in": "r²SCAN+U (U = 1 eV on Pu)", "starting_structure": "a calculated one from the Alexandria database"}, "ground_state": {"method": "r²SCAN+U", "program": "dft", "energy_above_hull_meV_per_atom": 0, "magnetic_order": "antiferromagnetic"}, "notes_on_the_results": {"notes": ["In 10²¹ V/m², Vzz comes out as −9.34 (asymmetry 0.32) at Pu. That isn't given as a value, since the f shell may be partly filled, and this calculation can't be relied on for which of its orbitals are filled.", "By Löwdin's projections, O1's p orbital along the axis of Vzz holds 1.41 electrons, and the two across it 1.71 each on average; O2's p orbital along the axis of Vzz holds 1.80 electrons, and the two across it 1.52 each on average; O3's p orbital along the axis of Vzz holds 1.43 electrons, and the two across it 1.69 each on average. These counts move charge from anions to cations, so they compare only between sites with like neighbours, and to about 0.03 electron. In our tests such counts followed large changes of a gradient, but not always those of about 10%.", "Where the asymmetry is near 1, Vzz's sign and axis say little.", "The remaining notes are on the crystal's structure and ground state.", "The ground state's moments on plutonium are the spins alone, without the orbital moments that spin–orbit coupling brings. The real moments on plutonium, and their order, may be quite different, or they may vanish.", "The electrons with a U may settle in several states, and this is the lowest that a search found in this cell.", "The ground state's band edges weren't searched for again with spin–orbit coupling, so its gap with that may be too wide."]}, "run_times": {"this_property": ["r²SCAN+U single point with electric field gradients (40 atoms, 72 k-points, spin-polarised): 90 s on 16 vCPUs (Intel Xeon).", "r²SCAN+U single point (40 atoms, 72 k-points, spin-polarised): 94 s on 16 vCPUs (Intel Xeon).", "Together these used 49 vCPU-minutes."]}}